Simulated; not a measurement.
{"formula": "V2CrRu3", "space_group": "Cmmm", "property": "magnetocrystalline anisotropy and orbital moments", "method": {"name": "r²SCAN with spin–orbit coupling, in the projected form, by second variation, summed by tetrahedra", "program": "dft", "known_error": "On 20 ferromagnetic metals in our tests, given their measured structures and orders, it had the measured easy direction for 16 and the anisotropy constant within a factor of two for 10, but another order can reverse its sign. r²SCAN has no unique form for spins that can tilt. On 60 random magnets with small cells, in the DFT code but with smearing, older PAW data and coarser k-meshes, the spin–orbit part in its multicollinear form, which we trust less, differed from the projected form's by a median of 21%, and had the other sign for 6. In the projected form, second variation came within 10% of self-consistent runs for 56 of the 58 of those that had both."}, "notes": ["The anisotropy field is 2K/M, the magnetic hardness is √(K/μ₀M²), and the bound on the energy product is for a coercivity as large as that field.", "The anisotropy is for 0 K, and includes the dipolar energy. We haven't tested the orbital moments against measurements.", "An element's sites are numbered as they come in the structure.", "The remaining notes are on the crystal's structure and ground state.", "r²SCAN puts the magnetic metals Cr, Fe and Co too low in energy beside many of their compounds, so one that has been made can seem unstable, most of all where that element is among its competing phases.", "r²SCAN can give a metal moments that are too large, or that the real one lacks, and can choose the wrong order."], "structure": {"cell": {"a": 4.249, "b": 12.624, "c": 3.003}, "sites": [["V", "4i", 0, 0.3379, 0], ["Cr", "2a", 0, 0, 0], ["Ru", "2c", 0.5, 0, 0.5], ["Ru", "4j", 0, 0.1721, 0.5]], "relaxed_in": "r²SCAN", "starting_structure": "a calculated one from the Alexandria database"}, "values": {"anisotropy_constant_MJ_per_m3": 0.14, "anisotropy_energy_meV_per_magnetic_atom": 0.072, "easy_axis": "a", "hard_axis": "b", "direction_is_clear_of_the_k_point_error": true, "anisotropy_field_T": 0.67, "magnetic_hardness_parameter": 0.79, "bound_on_the_energy_product_kJ_per_m3": 58, "spin_magnetisation_T": 0.54, "orbital_moments_μB": {"spins along a": {"V": -0.005, "Cr": -0.004, "Ru1": 0.022, "Ru2": 0.016}, "spins along c": {"V": -0.003, "Cr": 0.009, "Ru1": 0.02, "Ru2": 0.015}}}, "ground_state": {"method": "r²SCAN", "program": "dft", "energy_above_hull_meV_per_atom": 48, "magnetic_order": "ferromagnetic"}, "notes_on_the_results": {"notes": ["Spin–orbit coupling is added to the collinear state by second variation. In r²SCAN the spin moments within atomic spheres are V 0.53, Cr 2.81, Ru1 −0.06, Ru2 −0.16 μB. The magnetic atoms are taken to be those of Cr.", "The easiest direction is a. Spins along c cost 0.072 meV per magnetic atom more, and along b, the hardest, 0.245. The barrier between the first two is K = 0.144 MJ/m³, to within about 0.040 from the k-points and how they are summed.", "In meV per magnetic atom, the energy along c less that along a is made of +0.052 from spin–orbit coupling in second variation with smearing, +0.041 from removing the smearing and −0.020 from the dipolar fields between the atoms (without a sample's shape). Half the change in each element's spin–orbit energy is V +0.022, Cr +0.089, Ru −0.058. That splits what two elements cause together equally between them, and would add up to the first part if second order were exact. The shares leave out what removing the smearing adds, so they are at best a rough guide to which element causes the anisotropy.", "Orbital moments are means over a site's atoms, projected on orthogonalised (Löwdin) atomic orbitals, in second variation, and positive where parallel to the atom's spin.", "The dipolar part is summed over the spin density of the run without spin–orbit coupling. It leaves out each atom's field on itself, taking an atom to be all the points that lie nearest to it. With touching spheres as the atoms, it would be −0.021 meV per magnetic atom, in place of −0.020.", "In its projected form, r²SCAN sees the spin density only along the direction that is being tested, so a tilt of the spins away from that direction has no exchange field.", "The finest k-mesh has 3,888 points. The directions' energies are summed on it by tetrahedra, which have no smearing but converge more slowly with the k-mesh. The density, the spin and orbital moments and the elements' shares have a Gaussian smearing of 0.1 eV. The PAW data and the cutoff, of 528 eV, are the defaults of the DFT code."]}, "run_times": {"this_property": ["r²SCAN single point (6 atoms, 486 k-points, spin-polarised): 47 s on 4 vCPUs (Intel Xeon).", "NumPy and SciPy, dipolar sum over the spin density: 5 s on 4 vCPUs (Intel Xeon).", "r²SCAN single point with force-theorem magnetic anisotropy, continued from the converged state (6 atoms, 486 k-points, 3,888-point k-mesh for the non-self-consistent bands, spin-polarised): 6.4 min on 4 vCPUs (Intel Xeon).", "Together these used 29 vCPU-minutes."]}}